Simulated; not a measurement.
{"formula": "K4NpO2(SO4)2Cl", "space_group": "P2/c", "property": "magnetic ground state among collinear orders", "method": {"name": "r²SCAN", "program": "dft", "known_error": "On compounds of Ce, Yb and the actinides in our tests, it told rightly whether a magnet has a net moment or is an antiferromagnet in 29 of 41, and gave moments to 30 of 43 that have no magnetic order."}, "notes": ["The moments are spins alone, and a site's is that within a sphere whose radius is about 0.4 of its atom's shortest bond.", "A label such as O2 counts that element's sites, in the structure's order.", "The values with spin–orbit coupling rest on a further run, with no atom moved and the spins started along c. All the others leave it out. A small change in an actinide's spin doesn't show that the coupling matters little.", "A partly filled 5f shell has several states in r²SCAN, and a calculation can end in one that is up to 0.1 eV per atom above the lowest, with another gap and another ranking of the magnetic orders.", "The moments on neptunium are the spins alone, without the orbital moment, which opposes the spin and is usually as large or larger. The real moments on neptunium, and their order, may be quite different, or they may vanish.", "r²SCAN puts the filled 5f levels of neptunium too high and the empty ones too low, so the real gap may be much wider than r²SCAN's, as it was by 1.5 to 2 eV in our tests of three dioxides.", "With spin–orbit coupling a gap in r²SCAN is usually too narrow, so it needn't be nearer the real one than the gap without."], "caution": "Some of these results are doubtful; see the notes after them.", "structure": {"cell": {"a": 10.042, "b": 4.526, "c": 15.533, "beta": 115.49}, "sites": [["K", "4g", 0.1659, 0.2341, 0.1067], ["K", "4g", 0.4351, 0.2293, 0.8712], ["Np", "2e", 0, 0.7405, 0.25], ["S", "4g", 0.2033, 0.3468, 0.4319], ["Cl", "2f", 0.5, 0.266, 0.25], ["O", "4g", 0.0847, 0.2322, 0.3389], ["O", "4g", 0.154, 0.261, 0.717], ["O", "4g", 0.1709, 0.2566, 0.5114], ["O", "4g", 0.1892, 0.3254, 0.9202], ["O", "4g", 0.3497, 0.2529, 0.4439]], "relaxed_in": "r²SCAN", "starting_structure": "a calculated one from the Materials Project"}, "values": {"magnetic_order": "ferromagnetic", "kind_of_order_is_decided_in_this_method": false, "net_moment_μB_per_formula_unit": 2.0, "magnetisation_T": 0.073, "site_moments_μB": {"Np": 1.56, "O2": -0.08}, "with_spin_orbit": {"sizes_of_spin_moments_μB": {"Np": 1.45}, "net_spin_moment_μB_per_formula_unit": 1.88}, "without_it_on_the_same_k_points": {"sizes_of_spin_moments_μB": {"Np": 1.56}, "net_spin_moment_μB_per_formula_unit": 2.0}, "list_of_orders": [{"order": "spins opposed in none of the Np–Np pairs at 4.53 Å, all at 8.07 Å and none at 9.94 Å", "energy_meV_per_magnetic_atom": -0.1}, {"order": "spins opposed in none of the Np–Np pairs at 4.53 Å, none at 8.07 Å and all at 9.94 Å", "energy_meV_per_magnetic_atom": -0.1}, {"order": "parallel spins", "energy_meV_per_magnetic_atom": 0}, {"order": "spins opposed in none of the Np–Np pairs at 4.53 Å, all at 8.07 Å and all at 9.94 Å", "energy_meV_per_magnetic_atom": 0.0}, {"order": "spins opposed in all of the Np–Np pairs at 4.53 Å, half at 8.07 Å and half at 9.94 Å", "energy_meV_per_magnetic_atom": 0.4}]}, "ground_state": {"method": "r²SCAN", "program": "dft", "energy_above_hull_meV_per_atom": 0}, "notes_on_the_results": {"notes": ["By their coarse meshes of k-points, the list's energies can be several meV off.", "The lowest orders that were compared lie within 1 meV per magnetic atom of each other, so in this method the crystal would order only below about 10 K, if at all, unless other pairs of spins couple more strongly.", "The magnetic order is undecided, since the lowest states are too close to rank with confidence. One of them has opposed spins and no net moment, and the values are for another.", "This is the lowest state found from 11 collinear starts. The list's distances and energies, per Np, are from rougher runs with fewer k-points, on the structure relaxed from parallel spins. The differences below zero are too small for those runs to tell, and the lowest had no final run. The list leaves out further states, from +0.1 up.", "A run with spin–orbit coupling can settle in several states, so it was started both afresh and from the saved density of a run without the coupling. The start from the density gives the values with the coupling, since it ended 21 meV per Np atom below the fresh start, which had a gap of 1.60 eV. These starts can't rule out a still lower state. Each run that read the density was on the DFT code, and its time includes a repeat of the run that saved it."]}}